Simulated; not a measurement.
{"formula": "SrCN2", "space_group": "Pnma", "property": "point defect", "of": {"defect": "Li on Sr's site"}, "method": {"name": "DD-RSH-CAM supercell at one k-point, with the atoms held where r²SCAN left them after a search in PBEsol, and corrected for its size", "program": "VASP 6.6.1, with our DFT code for the band gap and the permittivities, and pydefect 0.10.1 for the correction", "known_error": "Four deep acceptors' levels were 0.4 to 1.2 eV deeper than measured."}, "notes": ["Charges from +1 to −1 were calculated, in a supercell of 64 atoms whose images lie 9.6 Å apart. There, at one mean-value k-point, away from Γ, VASP relaxed seven defect structures with PBEsol, and then, with r²SCAN, the best at each charge that the defect held. A relaxation stops, often at its first step in the second functional, once it is predicted to gain under 4 meV more in the first or 8 meV in the second, and that gain is counted. One that runs out of steps may have up to 50 meV left. The size correction (after Kumagai and Oba) uses a static permittivity of 6.3 to 8.7 by axis.", "Only the nearest neighbours are listed, so longer bonds may be left out.", "The remaining notes are on the crystal's structure and ground state.", "The gap in r²SCAN is typically 20 to 30% too narrow, by our tests."], "structure": {"cell": {"a": 12.448, "b": 3.966, "c": 5.401}, "sites": [["Sr", "4c", 0.1308, 0.25, 0.1131], ["C", "4c", 0.377, 0.25, 0.1143], ["N", "4c", 0.3274, 0.25, 0.9168], ["N", "4c", 0.4234, 0.25, 0.3151]], "relaxed_in": "r²SCAN", "starting_structure": "a calculated one from the Materials Project"}, "values": {"host_band_gap_eV": 6.4, "stable_charges": [0, -1], "further_charges_may_be_stable": true, "transition_levels": [{"charges": "0/-1", "above_valence_band_eV": 1.7, "below_conduction_band_eV": 4.7}]}, "ground_state": {"method": "r²SCAN", "program": "our DFT code", "energy_above_hull_meV_per_atom": 0, "magnetic_order": "none"}, "notes_on_the_results": {"notes": ["VASP then ran DD-RSH-CAM on three of the defect's structures and on the perfect cell, with the atoms held. Those are the states that were stable in r²SCAN or might become so, and the hybrid hasn't tested any other charge. The valence-band top is the perfect cell's highest level, moved by r²SCAN's step from its k-point to the true top, and the gap of 6.4 eV is DD-RSH-CAM's by our DFT code. DD-RSH-CAM's share of exact exchange falls from 100% at short range to 33% at long range, which is the inverse of the crystal's electronic permittivity, and is half way between at 0.4 Å.", "As the Fermi level rises through the gap, the defect's charge goes from 0 to −1. (0/−1) lies 1.70 eV above the valence-band top and 4.70 eV below the conduction-band bottom. No positive state was found to be stable in the gap (but no starting structure put a second hole into the first one's distortion).", "Counting from the valence-band top, the study from r²SCAN's energies, in HSE06's gap of 4.8 eV, has (0/−1) at 1.35 eV. That puts (0/−1) 3.48 eV below HSE06's conduction-band bottom. That study's energy at a charge of 0 isn't plain r²SCAN's, whose self-interaction tends to spread a carrier. The trapped hole's energy is taken from its orbital, as calculated in the same structure without that carrier.", "At a charge of −1, it has 3 N at 2.09 to 2.11 Å, where Sr had 6 N at 2.61 to 2.67 Å and 1 C at 3.06 Å (of which 1 C is now 3.76 Å away and 3 N are now 3.50 to 3.56 Å away), and lies 0.9 Å off the site. At a charge of 0, with one unpaired electron and 79% of the atoms' spin on two N, it has 3 N at 2.07 to 2.12 Å, where Sr had 6 N at 2.61 to 2.67 Å and 1 C at 3.06 Å (of which 1 C is now 3.69 Å away and 3 N are now 3.35 to 3.54 Å away), and lies 0.8 Å off the site.", "With self-interaction taken out, the study in r²SCAN traps a hole 1.35 eV from the valence-band top, at a charge of 0. Methods can differ by half an eV or more on such a carrier, even on one structure."]}, "run_times": {"this_property": ["Our DFT code, r²SCAN DFPT permittivity and Born charges with their ground state (16 atoms, 40 k-points, further k-points of its own for the field's response): 11 s on 16 vCPUs (AMD EPYC).", "Our DFT code, RPA@r²SCAN dielectric matrix at one q-point with its ground state (16 atoms, 4 k-points, 1,112 empty bands, 150 eV screening cutoff): 50 s on 16 vCPUs (Intel Xeon).", "Our DFT code, DD-RSH-CAM single point (16 atoms, 30 k-points): 90 s on 16 vCPUs (Intel Xeon).", "Our DFT code, DD-RSH-CAM's screened stand-in single point with band energies (16 atoms, 30 k-points, bands at 4 k-points): 71 s on 16 vCPUs (Intel Xeon).", "Our DFT code, r²SCAN single point (16 atoms, 40 k-points): 4 s on 4 vCPUs (Intel Xeon 6975P-C).", "Our DFT code, HSE06 single point with band energies (16 atoms, 30 k-points, bands at 4 k-points): 36 s on 16 vCPUs (AMD EPYC).", "Our DFT code, r²SCAN single point with band energies (16 atoms, 72 k-points, bands at 4 k-points): 8 s on 4 vCPUs (AMD EPYC 9R45).", "Our DFT code, r²SCAN DFPT Γ-point phonons, permittivity and Born charges with their ground state (16 atoms, 40 k-points, further k-points of its own for the field's response): 26 s on 16 vCPUs (AMD EPYC).", "pydefect, finite-size charge corrections, 16 runs: 2 to 5 s each on 4 vCPUs (AMD EPYC), summing to 50 s.", "Its runs, timed or not, include those on the perfect crystal, and the semilocal search for the defect's structures."]}}